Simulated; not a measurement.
{"formula": "ZrTiRh6", "space_group": "P6_3/mmc", "property": "relaxed structure and formation energy", "method": {"name": "r²SCAN", "program": "dft", "known_error": "On alloys and other crystals with few anions or none in our tests, it missed measured formation enthalpies by 0.05 eV per atom and volumes by 1.5% on average. Its competing phases and elements may have used any of our builds. Put on one zero, their energies agreed within 0.13 meV per atom in nine of ten, but about one magnetic run in fifty ended in another state."}, "notes": ["A learned potential took the relaxation's first steps, and DFT finished it. No distortion of lower symmetry was looked for, except any that an order of spins or orbitals brings, so the crystal may be unstable against one.", "The hull is built from a list of measured and predicted phases of these elements, in the same method. Most of those were relaxed by a learned potential and then loosely by DFT, which in a few left the potential's cell as it was.", "In our tests the cohesive energies of 22 transition metals missed by 0.4 eV per atom on average, and a compound carries its elements' errors in proportion.", "The states at the Fermi level are averaged over about 0.1 eV.", "A label such as Rh1 counts that element's sites, in the structure's order.", "The formation energy is relative to ω-Zr (lower in r²SCAN than its usual form), ω-Ti (lower in r²SCAN than its usual form) and fcc Rh.", "Our list of phases has no other structure of this formula, so none was compared."], "structure": {"cell": {"a": 5.504, "c": 8.902}, "sites": [["Zr", "2c", "1/3", "2/3", 0.25], ["Ti", "2a", 0, 0, 0], ["Rh", "6g", 0.5, 0, 0], ["Rh", "6h", 0.8325, 0.665, 0.25]], "relaxed_in": "r²SCAN", "before_relaxation": {"source": "a calculated one, made by putting other elements into a structure from the Materials Project or the Crystallography Open Database and relaxing it with the learned potential PET-OMat", "space_group": "P6_3/mmc", "cell": {"a": 5.542, "c": 8.96}, "sites": [["Zr", "2c", "1/3", "2/3", 0.25], ["Ti", "2a", 0, 0, 0], ["Rh", "6g", 0.5, 0, 0], ["Rh", "6h", 0.8319, 0.6638, 0.25]]}}, "values": {"formation_energy_eV_per_atom": -0.657, "energy_above_hull_meV_per_atom": 48, "cohesive_energy_eV_per_atom": 6.03, "band_gap_eV": 0.0, "states_at_fermi_level_per_eV_per_atom": 0.98, "unenhanced_sommerfeld_coefficient_mJ_per_K2_per_mol_of_atoms": 2.32, "density_g_per_cm3": 10.76, "volume_Å3_per_atom": 14.6, "magnetic_order": "none", "dimensions_of_bonding": 3, "is_polar": false, "nearest_neighbours_Å": {"Rh–Rh": 2.73, "Zr–Rh": 2.73, "Ti–Rh": 2.74}, "neighbours": {"Zr": "12 Rh (6 at 2.73 and 6 at 2.75 Å) [anticuboctahedron]", "Ti": "12 Rh (6 at 2.74 and 6 at 2.75 Å) [cuboctahedron]", "Rh1": "8 Rh (4 at 2.73 and 4 at 2.75 Å), 2 Zr at 2.73 Å and 2 Ti at 2.75 Å [cuboctahedron]", "Rh2": "8 Rh (4 at 2.73, 2 at 2.74 and 2 at 2.77 Å), 2 Ti at 2.74 Å and 2 Zr at 2.75 Å [anticuboctahedron]"}, "shortest_distances_of_other_pairs_Å": {"Zr–Ti": 3.88}, "lowest_mixture_of_other_formulas": [{"formula": "TiRh3", "space_group": "Pm-3m", "share_of_atoms": 0.5, "formation_energy_eV_per_atom": -0.671, "structure_is_from": "the Materials Project"}, {"formula": "ZrRh3", "space_group": "Pm-3m", "share_of_atoms": 0.5, "formation_energy_eV_per_atom": -0.74, "structure_is_from": "the Materials Project"}], "energy_above_that_mixture_meV_per_atom": 48}, "notes_on_the_results": {"notes": ["No lower state came from starting with parallel or opposed spins."]}, "run_times": {"relaxation_and_ground_state": ["The learned potential PET-MAD, first guess at the structure, which DFT may not use (16 atoms): 11 s on 4 vCPUs (Intel Xeon).", "r²SCAN single point, 12 runs (16 atoms): from 7 s (196 k-points, light settings) to 36 s (196 k-points, spin-polarised, light settings) on 4 vCPUs, summing to 4.7 min.", "r²SCAN single point (16 atoms, 196 k-points, spin-polarised, light settings): 39 s on 16 vCPUs (Intel Xeon).", "r²SCAN relaxation, 2 runs (16 atoms): 19 s (245 k-points, 5 steps) and 27 s (486 k-points, 4 steps) on 4 vCPUs (AMD EPYC 9R45).", "r²SCAN single point with band energies (16 atoms, 245 k-points, bands at 95 k-points): 35 s on 4 vCPUs (Intel Xeon 6975P-C).", "Together these used 35 vCPU-minutes."]}}